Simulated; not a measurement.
{"material": "amorphous Si₈₄Ba₆B₅La₅ oxynitride with 22% N", "nominal_atomic_percent": {"B": 1.85, "Ba": 2.22, "La": 1.85, "N": 13.86, "O": 49.14, "Si": 31.08}, "how_its_cells_were_made": "The learned potential PET-MAD-S 1.6 cooled 6 melts of about 99 atoms (starting temperature 4300 to 4500 K) at 120 K/ps, with its pressure corrected to DFT's, to 45% of their starting temperature, and then to 300 K in a few ps. VASP, in r²SCAN+rVV10 without spin, then relaxed each glass's atoms and volume at 0 K. Springs kept the hot anions from pairing. So fast a quench leaves more disorder than a real glass has, and the composition may really crystallise or unmix.", "cell": "Number 4 of 6. One cell's values scatter about the glass's.", "atoms_in_the_cell": {"B": 1, "Ba": 3, "La": 2, "N": 13, "O": 48, "Si": 30}, "structure": {"method": "A learned potential's quench, last relaxed in r²SCAN+rVV10 by our DFT code.", "cubic_cell_side_angstrom": 11.005, "positions_angstrom": {"B": [[9.93, 0.35, 8.13]], "Ba": [[3.89, 4.59, 2.38], [5.55, 7.16, 8.39], [10.98, 2.06, 2.76]], "La": [[5.37, 7.11, 4.72], [0.34, 2.14, 10.24]], "N": [[0.76, 9.16, 10.62], [0.71, 4.47, 1.0], [8.68, 6.67, 4.29], [4.69, 7.44, 1.77], [4.25, 0.76, 4.99], [5.9, 9.72, 0.5], [9.55, 5.64, 10.53], [8.78, 9.84, 0.32], [7.13, 7.71, 10.75], [9.15, 5.42, 2.19], [1.48, 4.06, 9.34], [2.97, 6.9, 3.77], [1.13, 7.77, 7.95]], "O": [[2.57, 2.58, 3.51], [3.33, 4.82, 10.78], [6.4, 10.42, 4.09], [8.75, 10.59, 2.84], [10.82, 1.36, 7.78], [6.32, 0.31, 6.73], [0.9, 8.62, 4.62], [7.28, 1.61, 8.81], [4.12, 9.31, 3.61], [6.43, 5.34, 3.29], [2.18, 0.98, 9.7], [1.82, 1.86, 5.96], [1.04, 6.31, 5.78], [3.04, 8.68, 9.04], [9.51, 8.18, 9.53], [8.98, 3.6, 8.8], [7.3, 8.41, 2.3], [2.16, 9.88, 6.55], [5.44, 5.26, 6.07], [4.09, 0.54, 7.88], [8.13, 6.21, 8.66], [10.29, 2.55, 5.48], [0.78, 0.25, 1.21], [9.58, 3.05, 0.73], [4.03, 2.77, 9.18], [10.15, 10.84, 9.36], [7.06, 9.98, 9.0], [10.53, 5.49, 7.78], [7.87, 2.9, 6.59], [10.98, 10.99, 5.62], [8.83, 0.08, 7.39], [8.59, 9.39, 5.08], [3.84, 7.88, 6.63], [4.9, 2.7, 6.6], [1.62, 6.68, 10.46], [3.21, 10.2, 0.51], [8.26, 1.15, 4.71], [4.75, 0.47, 2.24], [9.87, 8.2, 2.2], [8.41, 3.75, 4.16], [6.35, 4.09, 8.29], [4.8, 0.87, 10.5], [0.36, 6.43, 3.32], [1.92, 0.05, 4.08], [3.91, 4.92, 8.06], [9.81, 7.67, 6.54], [2.0, 8.76, 2.02], [7.06, 7.69, 6.27]], "Si": [[8.0, 5.23, 3.49], [8.51, 7.82, 5.59], [3.7, 1.2, 9.33], [4.87, 1.07, 6.56], [0.1, 6.81, 7.01], [7.59, 3.07, 8.16], [8.66, 2.62, 5.24], [2.62, 8.54, 7.4], [1.58, 8.03, 9.59], [7.32, 0.21, 7.98], [4.65, 10.84, 0.72], [2.7, 1.43, 4.59], [7.98, 10.63, 4.28], [1.65, 9.93, 0.91], [1.42, 7.05, 4.38], [1.61, 5.08, 10.74], [5.12, 4.19, 7.18], [6.07, 8.13, 1.2], [9.84, 6.76, 3.0], [1.27, 10.05, 5.2], [4.86, 10.76, 3.72], [10.13, 9.48, 10.3], [3.38, 8.11, 2.63], [9.41, 5.16, 8.87], [7.26, 9.49, 10.54], [8.53, 6.97, 10.1], [8.68, 9.25, 1.94], [3.15, 4.1, 9.26], [10.0, 4.62, 0.89], [0.27, 1.47, 6.21]]}}, "density": {"method": "The volume that VASP's r²SCAN+rVV10 gave after the learned potential's quench.", "known_error": "It was 4% from the measured density (root mean square) in 45 oxide glasses and dense films.", "g_per_cm3": 3.11}, "thermal_conductivity": {"method": "Calculated by the harmonic theory of Allen and Feldman, in r²SCAN+rVV10 without spin, by our plane-wave PAW DFT code. That relaxed the cell's atoms again at its volume, to 0.003 eV/Å, and found its force constants by perturbation theory, at 500 eV and Γ. They were interpolated to 4×4×4 wavevectors, with the long-ranged forces of the Born charges. A mode's diffusivity sums its couplings to the others by the heat flux, and we gave that sum's delta function a Gaussian's standard deviation of 1.6 meV, which is four spacings of the lower half of the modes. The modes have Bose–Einstein statistics, and the structure is frozen at every temperature. Anharmonicity, the long free paths of sound waves, any electrons' heat and a film's interfaces are left out.", "known_error": "It usually reads low, and it failed its check on films. For about 55 bulk oxide glasses at room temperature, it gave a median 0.8 of the measured value, and 0.65 to 1.1 for eight in ten. About a quarter of those were measured as diffusivities, which we multiplied by our own heat capacities. For 19 oxide and nitride films the median was 0.8 too, but that range was 0.5 to 1.6, and it predicted the changes between one laboratory's films no better than assuming none. In–Zn and In–Ga–Zn oxides read 0.45 to 0.75, and no oxide of Hf or Zr could be checked. Other temperatures are nearly unchecked, and the cold values can be much lower still, as Si₃N₄'s was at 100 K.", "at_300_k_w_per_m_k": 0.781, "along_x_y_and_z_at_300_k_w_per_m_k": [0.777, 0.738, 0.828], "by_temperature_w_per_m_k": {"100 K": 0.357, "150 K": 0.513, "200 K": 0.628, "250 K": 0.714, "300 K": 0.781, "400 K": 0.873, "500 K": 0.932, "600 K": 0.97}}, "dielectric_response": {"method": "Perturbation theory in r²SCAN+rVV10 by our DFT code, on a shifted 2×2×2 mesh, with the ions' part from the harmonic modes at Γ. One soft mode can dominate that part in a cell.", "known_error": "These weren't themselves checked against measurements. In 356 oxide cells both constants were a median 2% above those of a method in VASP, whose static constant erred by about 25% against measured oxides. That one was 1.6 to 1.8 times too high for five of nine films with much La or Zr, and only 0.4 to 0.6 of the four highest measured constants, those of Nb₂O₅, SrTa₂O₆, LaLuO₃ and a bismuth borate.", "electronic_dielectric_constant": 2.77, "static_dielectric_constant": 6.88, "mean_born_charges_e": {"B": 2.27, "Ba": 2.64, "La": 3.8, "N": -2.11, "O": -1.79, "Si": 3.19}}, "run_times": ["r²SCAN+rVV10 relaxation, perturbation theory with a field and Allen–Feldman sums in our DFT code (97 atoms): 367 s on 16 vCPUs (AMD EPYC)."]}